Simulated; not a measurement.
{"formula": "RuTe2", "space_group": "Pa-3", "property": "point defect", "of": {"defect": "Sb on Te's site"}, "method": {"name": "HSE06 supercell at one k-point, with the atoms held where r²SCAN left them after a search in PBEsol, and corrected for its size", "program": "VASP 6.6.1, with our DFT code for the band gap and the permittivities, our DFT code for the step to the valence-band top, and pydefect 0.10.1 for the correction", "known_error": "Only two deep acceptors' levels were checked, which were 0.06 and 0.13 eV deeper than measured. Any check of this hybrid's levels against measurement, here or in the notes, used r²SCAN's step from the supercell's highest filled level to the valence-band top. None was repeated with the hybrid's own step, which is used here. That step is calculated in our DFT code, and is taken to be the same in VASP."}, "notes": ["Charges from +1 to −1 were calculated, in a supercell of 48 atoms whose images lie 11.2 Å apart. There, at one mean-value k-point, away from Γ, VASP relaxed eight defect structures with PBEsol, and then, with r²SCAN, the best at each charge that the defect held. A relaxation stops, often at its first step in the second functional, once it is predicted to gain under 4 meV more in the first or 8 meV in the second, and that gain is counted. One that runs out of steps may have up to 50 meV left. The size correction (after Kumagai and Oba) uses a static permittivity of 23, from our DFT code's perturbation theory with r²SCAN. That functional gives this crystal a direct gap of only 0.51 eV, so the permittivity is a rough one, from a coarse k-mesh that avoids the points of high symmetry.", "Only the nearest neighbours are listed, so longer bonds may be left out.", "The remaining notes are on the crystal's structure and ground state.", "A real form can lie above another if it is made at high pressure or temperature. DFT can also misrank two forms, as r²SCAN puts rutile above anatase, and hcp Co above bcc."], "caution": "Some of these results are doubtful; see the notes after them.", "values": {"host_band_gap_eV": 0.74, "stable_charges": [0, -1], "transition_levels": [{"charges": "0/-1", "above_valence_band_eV": null, "below_conduction_band_eV": null}]}, "structure": {"cell": {"a": 6.442}, "sites": [["Ru", "4a", 0, 0, 0], ["Te", "8c", 0.3734, 0.3734, 0.3734]], "relaxed_in": "r²SCAN", "starting_structure": "a measured one from the Crystallography Open Database"}, "ground_state": {"method": "r²SCAN", "program": "our DFT code", "energy_above_hull_meV_per_atom": 11, "magnetic_order": "none"}, "notes_on_the_results": {"notes": ["VASP then ran HSE06 on two of the defect's structures and on the perfect cell, with the atoms held. Those are the states that were stable in r²SCAN or might become so, and the hybrid hasn't tested any other charge. The valence-band top is the perfect cell's highest level, moved by HSE06's own step from its k-point to the true top, and the gap of 0.7 eV is HSE06's by our DFT code. These values leave out spin–orbit coupling, which narrows the ground state's gap by 0.02 eV. The step from the perfect cell's highest filled level to the valence-band top is 0.19 eV, by two HSE06 runs in our DFT code on r²SCAN's structures: the perfect supercell at its one k-point, and the crystal's own cell on a k-mesh. Having only one k-point shifts that level, usually downwards through the exact exchange, and counting the step from it cancels that error.", "A carrier is widely spread in the hybrid. In so small a cell its exchange with itself and the size correction then make its level too deep, so that isn't settled. In our tests such acceptors came out 0.15 to 0.35 eV deeper than measured.", "As the Fermi level rises through the gap, the defect's charge goes from 0 to −1. (0/−1) isn't settled, and came out 0.26 eV above the valence-band top and 0.48 eV below the conduction-band bottom. No positive state was found to be stable in the gap.", "Counting from the valence-band top, the study from r²SCAN's energies, in the same gap, has (0/−1) shallow, about 0.025 eV from the valence-band top by a hydrogen-like model.", "At a charge of −1, it has 3 Ru at 2.68 Å and 1 Te at 2.81 Å, where Te had 3 Ru at 2.67 Å and 1 Te at 2.82 Å. At a charge of 0, with one unpaired electron and 51% of the atoms' spin on three Ru, one Sb and one Te, it has 3 Ru at 2.66 to 2.72 Å and 1 Te at 2.82 Å, where Te had 3 Ru at 2.67 Å and 1 Te at 2.82 Å.", "At a charge of 0 a carrier has a wide orbital, which in so small a cell gains up to 0.12 eV too much by exchange with itself, so it may be bound that much less.", "The remaining notes are on the crystal's structure and ground state.", "The crystal lies 11 meV per atom above another structure of this formula, a measured one (COD 1528256) in space group Pnnm.", "In r²SCAN, a gap as narrow as this crystal's is often half the real one, or less."]}, "run_times": {"this_property": ["Our DFT code, r²SCAN single point (12 atoms, 32 k-points): 6 s on 4 vCPUs (AMD EPYC).", "Our DFT code, HSE06 single point with band energies (12 atoms, 54 k-points, bands at 2 k-points): 60 s on 16 vCPUs (AMD EPYC).", "Our DFT code, HSE06 single point (12 atoms, 54 k-points): 33 s on 16 vCPUs (AMD EPYC).", "Our DFT code, r²SCAN single point with band energies (12 atoms, 5×5×5 k-mesh, bands at 4 k-points): 8 s on 4 vCPUs (AMD EPYC).", "Our DFT code, r²SCAN DFPT permittivity and Born charges with their ground state (12 atoms, 32 k-points): 7.3 min on 4 vCPUs (AMD EPYC).", "Our DFT code, r²SCAN DFPT Γ-point phonons with their ground state (12 atoms, 32 k-points): 5.4 min on 16 vCPUs (AMD EPYC).", "pydefect, finite-size charge corrections, 8 runs: 2 to 3 s each on 4 vCPUs (AMD EPYC), summing to 20 s.", "Our DFT code, HSE06 single point of the perfect supercell for the step to the valence-band top (48 atoms, 1 k-point): 27 s on 16 vCPUs (Intel Xeon).", "Our DFT code, HSE06 single point with band edges for the step to the valence-band top (12 atoms, 64 k-points): 35 s on 16 vCPUs (Intel Xeon).", "Its runs, timed or not, include those on the perfect crystal, and the semilocal search for the defect's structures."]}}